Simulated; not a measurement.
{"formula": "Sc3RhSi3", "space_group": "Pnma", "property": "magnetic ground state among collinear orders", "method": {"name": "r²SCAN", "program": "dft", "known_error": "On metals with no moment on V to Ni or in an f shell in our tests, it told rightly whether a magnet has a net moment or is an antiferromagnet in 4 of 7, gave moments to 7 of 18 that have no magnetic order, and made weak magnets' moments several times too large. Its competing phases and elements may have used one too. Put on one zero, their energies agreed within 0.13 meV per atom in nine of ten, but about one magnetic run in fifty ended in another state."}, "notes": ["The moments are spins alone, and a site's is that within a sphere whose radius is about 0.4 of its atom's shortest bond.", "A label such as Sc2 counts that element's sites, in the structure's order.", "The polarisation is averaged over about 0.1 eV."], "caution": "Some of these results are doubtful; see the notes after them.", "values": {"magnetic_order": "ferromagnetic", "kind_of_order_is_decided_in_this_method": false, "net_moment_μB_per_formula_unit": 0.24, "magnetisation_T": 0.024, "site_moments_μB": {"Sc2": 0.06, "Sc3": 0.03}, "spin_polarisation_at_fermi_level_percent": 18, "list_of_orders": [{"order": "parallel spins", "energy_meV_per_magnetic_atom": 0}, {"order": "no moments", "energy_meV_per_magnetic_atom": 1.7}]}, "structure": {"cell": {"a": 11.679, "b": 4.016, "c": 10.194}, "sites": [["Sc", "4c", 0.0206, 0.25, 0.1227], ["Sc", "4c", 0.1017, 0.25, 0.42], ["Sc", "4c", 0.2996, 0.25, 0.1581], ["Rh", "4c", 0.1784, 0.25, 0.8887], ["Si", "4c", 0.0446, 0.25, 0.6946], ["Si", "4c", 0.3228, 0.25, 0.5138], ["Si", "4c", 0.3419, 0.25, 0.7494]], "relaxed_in": "r²SCAN", "starting_structure": "a calculated one from the Materials Project"}, "ground_state": {"method": "r²SCAN", "program": "dft", "energy_above_hull_meV_per_atom": 0}, "notes_on_the_results": {"notes": ["By their coarse meshes of k-points, the list's energies can be several meV off.", "Learned potentials relaxed some other structures of this formula and put them higher, and DFT didn't calculate them, so one may still be lower.", "The magnetic order is undecided, since the lowest states are too close to rank with confidence. The values are for one of them. DFT often gives a metal weak moments that the real one lacks, so this one's may not be real.", "This is the lowest state found from seven collinear starts. The list's distances and energies, per magnetic atom, are from rougher runs with fewer k-points, on the structure relaxed from parallel spins. With the full k-points, and relaxed only where that promised a gain, the best other state lies 2.4 meV per magnetic atom higher. Most of the moment lies outside the spheres of the atoms that count as magnetic, so these energies aren't couplings between those atoms' spins. The atoms that count as magnetic here are 1/3 of the Sc."]}}